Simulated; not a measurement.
{"formula": "VCuZn6", "space_group": "Amm2", "property": "relaxed structure and formation energy", "method": {"name": "r²SCAN", "program": "dft", "known_error": "On magnetic metals in our tests, it missed measured formation enthalpies by 0.08 eV per atom and volumes by 2% on average. Its competing phases and elements may have used any of our builds. Put on one zero, their energies agreed within 0.13 meV per atom in nine of ten, but about one magnetic run in fifty ended in another state."}, "notes": ["A learned potential took the relaxation's first steps, and DFT finished it. No distortion of lower symmetry was looked for, except any that an order of spins or orbitals brings, so the crystal may be unstable against one.", "The hull is built from a list of measured and predicted phases of these elements, in the same method. Most of those were relaxed by a learned potential and then loosely by DFT, which in a few left the potential's cell as it was.", "In our tests the cohesive energies of 22 transition metals missed by 0.4 eV per atom on average, and a compound carries its elements' errors in proportion.", "The states at the Fermi level are averaged over about 0.1 eV.", "A label such as Zn1 counts that element's sites, in the structure's order.", "The formation energy is relative to bcc V, fcc Cu and hcp Zn.", "Our list of phases has no other structure of this formula, so none was compared.", "r²SCAN can give a metal moments that are too large, or that the real one lacks, and can choose the wrong order."], "values": {"formation_energy_eV_per_atom": -0.03, "energy_above_hull_meV_per_atom": 68, "cohesive_energy_eV_per_atom": 2.2, "band_gap_eV": 0.0, "states_at_fermi_level_per_eV_per_atom": 0.27, "unenhanced_sommerfeld_coefficient_mJ_per_K2_per_mol_of_atoms": 0.64, "density_g_per_cm3": 7.63, "volume_Å3_per_atom": 13.79, "magnetic_order": "antiferromagnetic", "kind_of_order_is_decided_in_this_method": true, "net_moment_μB_per_formula_unit": 0.0, "dimensions_of_bonding": 3, "is_polar": true, "nearest_neighbours_Å": {"Zn–Zn": 2.59, "Cu–Zn": 2.6, "V–Zn": 2.63}, "neighbours": {"V": "12 Zn at 2.63 to 2.95 Å", "Cu": "12 Zn at 2.60 to 2.96 Å", "Zn1": "8 Zn (6 at 2.59 and 2 at 2.80 Å), 2 Cu at 2.70 Å and 2 V at 2.95 Å [anticuboctahedron]", "Zn2": "8 Zn (4 at 2.59, 2 at 2.62 and 2 at 2.76 Å), 2 V at 2.69 Å and 2 Cu at 2.96 Å [anticuboctahedron]", "Zn3": "7 Zn at 2.59 to 2.80 Å, 2 V at 2.63 and 2.76 Å and 2 Cu at 2.64 Å", "Zn4": "7 Zn at 2.59 to 2.76 Å, 2 Cu at 2.60 and 2.79 Å and 2 V at 2.66 Å"}, "shortest_distances_of_other_pairs_Å": {"V–Cu": 3.21}, "lowest_mixture_of_other_formulas": [{"formula": "VZn3", "space_group": "Pm-3m", "share_of_atoms": 0.5, "formation_energy_eV_per_atom": -0.106, "structure_is_from": "the Materials Project"}, {"formula": "Cu17Zn35", "space_group": "P1", "share_of_atoms": 0.309, "formation_energy_eV_per_atom": -0.115, "structure_is_from": "the Materials Project"}, {"formula": "CuZn7", "space_group": "P-6m2", "share_of_atoms": 0.191, "formation_energy_eV_per_atom": -0.048, "structure_is_from": "Alexandria"}], "energy_above_that_mixture_meV_per_atom": 68}, "structure": {"cell": {"a": 4.178, "b": 5.868, "c": 9}, "sites": [["V", "2a", 0, 0, 0], ["Cu", "2b", 0.5, 0, 0.2713], ["Zn", "2a", 0, 0, 0.4617], ["Zn", "2b", 0.5, 0, 0.812], ["Zn", "4d", 0, 0.231, 0.7335], ["Zn", "4e", 0.5, 0.228, 0.5431]], "relaxed_in": "r²SCAN", "before_relaxation": {"source": "a calculated one from the Alexandria database", "space_group": "Amm2", "cell": {"a": 4.151, "b": 6.128, "c": 8.95}, "sites": [["V", "2a", 0, 0, 0], ["Cu", "2b", 0.5, 0, 0.2499], ["Zn", "2a", 0, 0, 0.4473], ["Zn", "2b", 0.5, 0, 0.809], ["Zn", "4d", 0, 0.2245, 0.7262], ["Zn", "4e", 0.5, 0.223, 0.5289]]}}, "notes_on_the_results": {"notes": ["Its electrons could fill whole bands, but these overlap the next by at least 1.01 eV."]}, "run_times": {"relaxation_and_ground_state": ["The learned potential PET-OMat, first guess at the structure, which DFT may not use (8 atoms): 5 s on 4 vCPUs (AMD EPYC).", "r²SCAN single point, 6 runs (8 atoms): from 12 s (288 k-points, light settings) to 39 s (336 k-points, spin-polarised, light settings) on 4 vCPUs (Intel Xeon), summing to 2.8 min.", "r²SCAN single point, 7 runs (spin-polarised): from 12 s (16 atoms, 144 k-points, light settings) to 43 s (16 atoms, 384 k-points) on 16 vCPUs (Intel Xeon), summing to 2.6 min.", "r²SCAN relaxation, 6 runs (spin-polarised): from 37 s (16 atoms, 180 k-points, 7 steps) to 1.7 min (8 atoms, 768 k-points, 13 steps) on 16 vCPUs (Intel Xeon), summing to 7.0 min.", "r²SCAN relaxation (16 atoms, 180 k-points, spin-polarised, 7 steps): 14 min on 16 vCPUs (Intel Xeon).", "r²SCAN single point, 2 runs (16 atoms, 384 k-points, spin-polarised): 4.4 to 8.4 min each on 16 vCPUs (Intel Xeon).", "r²SCAN single point with band energies (16 atoms, 384 k-points, bands at 182 k-points, spin-polarised): 90 s on 16 vCPUs (Intel Xeon).", "Together these used 10 vCPU-hours."]}}